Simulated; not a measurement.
{"material": "Pm-3m HoMg(100) on P2₁/m ZrTe₃(001)", "family": "joints between two conductors", "design": {"substrate": "ZrTe3", "film": "HoMg", "fit": 1}, "method": "One abrupt interface between two stoichiometric slabs in vacuum, at 0 K, with the film strained to the substrate. Indices are on the axes of each space group's standard setting. Each crystal was relaxed beforehand in r²SCAN+rVV10 in VASP. The learned potential PET-MAD ranked its faces and endings, and with D3 chose the arrangement, and but for magnetic metals and some other magnets set the film's thinning and inner displacements and each slab's far face, which DFT holds as they are. r²SCAN+rVV10 in our DFT code (PAW, 480 eV, dipole correction) relaxed up to 6 Å on each side of the interface, and the same atoms of each slab alone, for up to three pairs of endings. The values are those of the pair with the highest work of separation less the cost of its two cuts, which is the potential's less what the bare slabs gain in DFT.", "check_against_measurements": {"summary": "The works were compared with published values for 30 pairs. The 6 pairs of solid elements, whose values rest on estimated surface energies, were 0.27 J/m² off (root mean square), but the 24 of a metal on a carbide, nitride or boride, mostly measured as liquid drops and then raised by 28% (the median by which the solid metals' calculated surface energies exceed their liquids' measured surface tensions), were 1.3 J/m² too high on average, and their differences hardly beat predicting none (1.15 against 1.26 J/m²). The work functions of 41 faces, nearly all of elements, were 0.31 eV off, and 0.11 eV too low on average. Works between other compounds, and the distance, are unchecked. About a fifth of the library was added after this comparison: most of its magnets, ordered alloys and semimetals, every crystal of over 24 atoms, and those with Pr, Nd or a noble gas.", "properties": {"work of separation": {"bar": "missed, with an error in a change of 1.18 J/m², against a bar of 0.45 and 1.44 for predicting no change", "least_change_taken_as_resolved": "1.45 J/m²"}, "contact potential": {"bar": "missed, with an error in a change of 0.41 eV, against a bar of 0.30 and 0.82 for predicting no change", "least_change_taken_as_resolved": "0.45 eV"}}}, "known_limit": "Where our DFT code holds a lanthanide's 4f shell in the core, it uses pslibrary's PAW files with an added f projector. That projector was set by agreement with VASP, so a repeat in VASP isn't wholly independent.", "warnings": ["The 4f electrons of Ho are held in the core, as for a trivalent atom, by pslibrary's PAW files with an added f projector that was set by agreement with VASP.", "Nothing tests how far the two crystals would react in time, or whether this interface could be grown. Other faces, endings or oxygen contents can give very different values."], "caution": "Some of these results are doubtful; see the notes after them.", "substrate": {"formula": "ZrTe3", "space_group": "P2_1/m", "lattice_lengths_A": [5.916, 3.972, 10.22], "face": "(001)", "cells_in_the_ending": 1, "outer_planes_before_relaxing": "Te₂, Zr at 1.7 Å, Te at 2.9 Å", "on_the_relaxed_bare_face": "each element's outermost atom lies at a depth of 0.0 Å for Te and 1.7 Å for Zr", "bare_work_function_eV": 4.94}, "film": {"formula": "HoMg", "space_group": "Pm-3m", "lattice_lengths_A": [3.764, 3.764, 3.764], "face": "(100)", "cells_in_the_ending": 1, "outer_planes_before_relaxing": "Ho, Mg at 1.9 Å", "on_the_relaxed_bare_face": "each element's outermost atom lies at a depth of 0.0 Å for Ho and 1.8 Å for Mg", "note": "The lattice lengths are the unstrained crystal's, and the bare levels the strained film's.", "bare_work_function_eV": 3.03}, "fit": "10 cells of HoMg(100) on 6 of ZrTe₃(001), with [03-1] along [100], in 141.0 Å² and 176 atoms; the film is strained by +0.1% and −0.6% in the plane and +0.4% along its normal", "values": {"work_of_separation_J_per_m2": 2.57, "shortest_distance_across_A": 2.86, "contact_potential_eV": -1.9}, "standard_errors": {}, "definitions": {"work_of_separation_J_per_m2": "The energy to part the interface into two relaxed slabs, with the film still strained.", "shortest_distance_across_A": "The shortest distance between an atom of the substrate and one of the film.", "contact_potential_eV": "The film's work function less the substrate's, on the bare faces that join."}, "search": ["the learned potential PET-MAD, with D3's dispersion, relaxed 32 placings of 2 pairs of endings, and has a work of separation of 2.62 J/m² for this one", "ZrTe₃ ends, before relaxing and in one cell of its face, in Te₂, Zr at 1.7 Å, Te at 2.9 Å", "HoMg ends, before relaxing and in one cell of its face, in Ho, Mg at 1.9 Å", "the potential has no spin, and was given Y in place of Ho"], "other_endings": [], "bonding": "shortest distance across 2.86 Å (Ho–Te, the film's atom first); contacts within 1.17 times their covalent radii and 0.7 Å of both atoms' shortest: Ho–Te 23.4 per nm² at 2.86–3.41 Å, Mg–Te 2.8 per nm² at 2.92–3.02 Å", "structure": {"cell_A": [[0.0, 11.832, 0.0], [-11.915, 0.0, 0.0], [0.0, 0.0, 48.0]], "symbols": "Te Te Zr Te Te Zr Te Te Te Te Zr Te Te Zr Te Te Te Te Zr Te Te Zr Te Te Te Te Zr Te Te Zr Te Te Te Te Zr Te Te Zr Te Te Te Te Zr Te Te Zr Te Te Te Te Zr Te Te Zr Te Te Te Te Zr Te Te Zr Te Te Te Te Zr Te Te Zr Te Te Te Te Zr Te Te Zr Te Te Te Te Zr Te Te Zr Te Te Te Te Zr Te Te Zr Te Te Mg Ho Mg Ho Mg Ho Mg Ho Mg Ho Mg Ho Mg Ho Mg Ho Mg Ho Mg Ho Mg Ho Mg Ho Mg Ho Mg Ho Mg Ho Mg Ho Mg Ho Mg Ho Mg Ho Mg Ho Mg Ho Mg Ho Mg Ho Mg Ho Mg Ho Mg Ho Mg Ho Mg Ho Mg Ho Mg Ho Mg Ho Mg Ho Mg Ho Mg Ho Mg Ho Mg Ho Mg Ho Mg Ho Mg Ho Mg Ho", "substrate_atoms": 96, "positions_from_the_learned_potential_A": [[-6.95, 1.0, 7.34], [-6.95, 3.79, 7.39], [-4.96, 2.37, 9.06], [-4.96, 5.34, 10.2], [-6.95, 2.37, 11.26], [-6.95, 5.33, 12.4], [-4.96, 3.91, 14.06], [-4.96, 0.79, 14.14], [-6.95, 2.37, 17.44], [-6.95, 5.16, 17.51], [-4.96, 3.75, 19.18], [-4.84, 0.74, 20.24], [-6.98, 3.67, 21.47], [-6.96, 0.54, 22.14], [-3.68, 4.38, 25.94], [-5.0, 1.62, 23.88], [-6.95, 6.91, 7.34], [-6.95, 9.7, 7.39], [-4.96, 8.29, 9.06], [-4.96, 11.25, 10.2], [-6.95, 8.28, 11.26], [-6.95, 11.25, 12.4], [-4.96, 9.83, 14.06], [-4.96, 6.7, 14.14], [-6.95, 8.29, 17.44], [-6.95, 11.08, 17.51], [-4.96, 9.66, 19.18], [-4.97, 6.67, 20.22], [-6.97, 9.54, 21.48], [-7.0, 6.49, 22.3], [-6.46, 11.19, 26.18], [-5.0, 7.36, 24.18], [-2.98, 1.0, 7.34], [-2.98, 3.79, 7.39], [-0.99, 2.37, 9.06], [-0.99, 5.34, 10.2], [-2.98, 2.37, 11.26], [-2.98, 5.33, 12.4], [-0.99, 3.91, 14.06], [-0.99, 0.79, 14.14], [-2.98, 2.37, 17.44], [-2.98, 5.16, 17.51], [-0.99, 3.75, 19.18], [-1.13, 0.74, 20.22], [-2.96, 3.66, 21.49], [-2.93, 0.32, 22.49], [-11.2, 4.53, 25.0], [-0.9, 1.36, 24.32], [-2.98, 6.91, 7.34], [-2.98, 9.7, 7.39], [-0.99, 8.29, 9.06], [-0.99, 11.25, 10.2], [-2.98, 8.28, 11.26], [-2.98, 11.25, 12.4], [-0.99, 9.83, 14.06], [-0.99, 6.7, 14.14], [-2.98, 8.29, 17.44], [-2.98, 11.08, 17.51], [-0.99, 9.66, 19.18], [-0.83, 6.65, 20.35], [-3.0, 9.45, 21.39], [-2.95, 6.45, 22.28], [-2.97, 10.4, 25.04], [-0.99, 7.64, 24.08], [-10.92, 1.0, 7.34], [-10.92, 3.79, 7.39], [-8.94, 2.37, 9.06], [-8.94, 5.34, 10.2], [-10.92, 2.37, 11.26], [-10.92, 5.33, 12.4], [-8.94, 3.91, 14.06], [-8.94, 0.79, 14.14], [-10.92, 2.37, 17.44], [-10.92, 5.16, 17.51], [-8.94, 3.75, 19.18], [-8.97, 0.8, 20.13], [-10.92, 3.6, 21.41], [-11.0, 0.61, 22.17], [-7.52, 3.18, 26.18], [-8.98, 0.93, 24.05], [-10.92, 6.91, 7.34], [-10.92, 9.7, 7.39], [-8.94, 8.29, 9.06], [-8.94, 11.25, 10.2], [-10.92, 8.28, 11.26], [-10.92, 11.25, 12.4], [-8.94, 9.83, 14.06], [-8.94, 6.7, 14.14], [-10.92, 8.29, 17.44], [-10.92, 11.08, 17.51], [-8.94, 9.66, 19.18], [-9.01, 6.68, 20.3], [-10.9, 9.59, 21.5], [-10.77, 6.31, 22.62], [-10.31, 10.08, 26.09], [-8.6, 7.07, 24.62], [-8.79, 6.62, 40.66], [-11.18, 7.8, 38.68], [-8.79, 6.62, 36.75], [-11.18, 7.8, 34.85], [-8.79, 6.62, 32.96], [-11.14, 7.74, 31.06], [-8.72, 6.64, 29.15], [-11.14, 7.25, 26.53], [-5.22, 7.8, 40.66], [-7.6, 8.98, 38.68], [-5.22, 7.8, 36.75], [-7.6, 8.98, 34.85], [-5.22, 7.8, 32.96], [-7.59, 9.02, 31.01], [-5.27, 7.59, 29.03], [-7.77, 8.83, 27.16], [-1.64, 8.98, 40.66], [-4.03, 10.17, 38.68], [-1.64, 8.98, 36.75], [-4.03, 10.17, 34.85], [-1.64, 8.98, 32.96], [-4.02, 10.16, 31.05], [-1.46, 8.82, 29.01], [-4.11, 10.13, 27.65], [-7.6, 3.07, 40.66], [-9.99, 4.25, 38.68], [-7.6, 3.07, 36.75], [-9.98, 4.25, 34.85], [-7.6, 3.07, 32.96], [-10.0, 4.22, 31.04], [-7.35, 3.03, 29.09], [-9.9, 4.24, 27.58], [-4.03, 4.25, 40.66], [-6.41, 5.43, 38.68], [-4.03, 4.25, 36.75], [-6.41, 5.43, 34.85], [-4.03, 4.25, 32.96], [-6.41, 5.4, 31.06], [-3.96, 4.39, 28.93], [-6.31, 5.79, 26.52], [-0.45, 5.43, 40.66], [-2.84, 6.62, 38.68], [-0.45, 5.43, 36.75], [-2.84, 6.62, 34.85], [-0.45, 5.43, 32.96], [-2.87, 6.67, 31.06], [-0.63, 5.6, 29.02], [-2.88, 7.24, 26.43], [-6.41, 11.35, 40.66], [-8.79, 0.7, 38.68], [-6.41, 11.35, 36.75], [-8.79, 0.7, 34.85], [-6.41, 11.35, 32.96], [-8.86, 0.72, 31.0], [-6.55, 11.47, 29.13], [-8.98, 0.74, 27.12], [-2.83, 0.7, 40.66], [-5.22, 1.88, 38.68], [-2.83, 0.7, 36.75], [-5.22, 1.88, 34.85], [-2.84, 0.7, 32.96], [-5.15, 1.89, 31.01], [-2.73, 0.88, 29.11], [-4.93, 1.81, 26.93], [-11.18, 1.88, 40.66], [-1.64, 3.07, 38.68], [-11.17, 1.88, 36.75], [-1.64, 3.07, 34.85], [-11.18, 1.88, 32.96], [-1.62, 3.16, 31.01], [-11.31, 1.73, 29.1], [-1.19, 3.15, 26.87], [-9.98, 10.17, 40.66], [-0.45, 11.35, 38.68], [-9.98, 10.17, 36.75], [-0.45, 11.35, 34.85], [-9.98, 10.17, 32.96], [-0.52, 11.29, 31.03], [-10.16, 10.08, 29.05], [-0.87, 11.38, 26.92]], "relaxed_positions_A": [[-6.95, 1.0, 7.34], [-6.95, 3.79, 7.39], [-4.96, 2.37, 9.06], [-4.96, 5.34, 10.2], [-6.95, 2.37, 11.26], [-6.95, 5.33, 12.4], [-4.96, 3.91, 14.06], [-4.96, 0.79, 14.14], [-6.95, 2.37, 17.44], [-6.95, 5.16, 17.51], [-4.96, 3.75, 19.18], [-4.84, 0.74, 20.23], [-6.98, 3.71, 21.46], [-6.97, 0.66, 22.14], [-3.71, 4.41, 25.92], [-5.0, 1.59, 23.93], [-6.95, 6.91, 7.34], [-6.95, 9.7, 7.39], [-4.96, 8.29, 9.06], [-4.96, 11.25, 10.2], [-6.95, 8.28, 11.26], [-6.95, 11.25, 12.4], [-4.96, 9.83, 14.06], [-4.96, 6.7, 14.14], [-6.95, 8.29, 17.44], [-6.95, 11.08, 17.51], [-4.96, 9.66, 19.18], [-4.95, 6.68, 20.2], [-6.96, 9.6, 21.47], [-6.96, 6.59, 22.29], [-6.44, 11.19, 26.19], [-4.97, 7.37, 24.14], [-2.98, 1.0, 7.34], [-2.98, 3.79, 7.39], [-0.99, 2.37, 9.06], [-0.99, 5.34, 10.2], [-2.98, 2.37, 11.26], [-2.98, 5.33, 12.4], [-0.99, 3.91, 14.06], [-0.99, 0.79, 14.14], [-2.98, 2.37, 17.44], [-2.98, 5.16, 17.51], [-0.99, 3.75, 19.18], [-1.11, 0.74, 20.23], [-2.96, 3.7, 21.49], [-2.95, 0.34, 22.49], [-11.12, 4.53, 24.99], [-0.91, 1.4, 24.28], [-2.98, 6.91, 7.34], [-2.98, 9.7, 7.39], [-0.99, 8.29, 9.06], [-0.99, 11.25, 10.2], [-2.98, 8.28, 11.26], [-2.98, 11.25, 12.4], [-0.99, 9.83, 14.06], [-0.99, 6.7, 14.14], [-2.98, 8.29, 17.44], [-2.98, 11.08, 17.51], [-0.99, 9.66, 19.18], [-0.85, 6.65, 20.32], [-2.99, 9.46, 21.38], [-2.93, 6.49, 22.28], [-2.95, 10.39, 25.01], [-0.98, 7.57, 24.12], [-10.92, 1.0, 7.34], [-10.92, 3.79, 7.39], [-8.94, 2.37, 9.06], [-8.94, 5.34, 10.2], [-10.92, 2.37, 11.26], [-10.92, 5.33, 12.4], [-8.94, 3.91, 14.06], [-8.94, 0.79, 14.14], [-10.92, 2.37, 17.44], [-10.92, 5.16, 17.51], [-8.94, 3.75, 19.18], [-8.97, 0.81, 20.12], [-10.92, 3.62, 21.4], [-10.97, 0.65, 22.18], [-7.56, 3.24, 26.17], [-8.96, 0.95, 24.06], [-10.92, 6.91, 7.34], [-10.92, 9.7, 7.39], [-8.94, 8.29, 9.06], [-8.94, 11.25, 10.2], [-10.92, 8.28, 11.26], [-10.92, 11.25, 12.4], [-8.94, 9.83, 14.06], [-8.94, 6.7, 14.14], [-10.92, 8.29, 17.44], [-10.92, 11.08, 17.51], [-8.94, 9.66, 19.18], [-8.99, 6.69, 20.3], [-10.91, 9.61, 21.5], [-10.79, 6.33, 22.62], [-10.28, 10.09, 26.05], [-8.61, 7.14, 24.56], [-8.81, 6.63, 40.57], [-11.19, 7.81, 38.59], [-8.81, 6.63, 36.66], [-11.19, 7.81, 34.76], [-8.81, 6.63, 32.87], [-11.14, 7.74, 31.03], [-8.75, 6.61, 29.12], [-11.07, 7.25, 26.53], [-5.23, 7.81, 40.57], [-7.62, 8.99, 38.59], [-5.23, 7.81, 36.66], [-7.62, 9.0, 34.76], [-5.23, 7.81, 32.87], [-7.6, 9.03, 30.95], [-5.25, 7.63, 29.0], [-7.78, 8.87, 27.21], [-1.66, 8.99, 40.57], [-4.04, 10.18, 38.59], [-1.66, 8.99, 36.66], [-4.04, 10.18, 34.76], [-1.66, 9.0, 32.87], [-4.05, 10.18, 31.02], [-1.48, 8.86, 29.0], [-4.07, 10.21, 27.65], [-7.62, 3.08, 40.57], [-10.0, 4.26, 38.59], [-7.62, 3.08, 36.66], [-10.0, 4.26, 34.76], [-7.62, 3.08, 32.87], [-10.03, 4.22, 31.02], [-7.39, 3.06, 29.08], [-9.97, 4.18, 27.63], [-4.04, 4.26, 40.57], [-6.43, 5.44, 38.59], [-4.04, 4.26, 36.66], [-6.43, 5.45, 34.76], [-4.04, 4.26, 32.87], [-6.42, 5.43, 31.02], [-3.98, 4.43, 28.94], [-6.34, 5.84, 26.45], [-0.47, 5.44, 40.57], [-2.85, 6.63, 38.59], [-0.47, 5.45, 36.66], [-2.85, 6.63, 34.76], [-0.47, 5.45, 32.87], [-2.87, 6.68, 31.06], [-0.65, 5.58, 29.02], [-2.91, 7.27, 26.4], [-6.42, 11.36, 40.57], [-8.81, 0.71, 38.59], [-6.42, 11.36, 36.66], [-8.81, 0.71, 34.76], [-6.43, 11.36, 32.87], [-8.87, 0.74, 30.94], [-6.54, 11.49, 29.12], [-8.96, 0.75, 27.13], [-2.85, 0.71, 40.57], [-5.24, 1.89, 38.59], [-2.85, 0.71, 36.66], [-5.23, 1.9, 34.76], [-2.85, 0.71, 32.87], [-5.15, 1.9, 30.96], [-2.73, 0.89, 29.1], [-5.0, 1.86, 26.99], [-11.19, 1.89, 40.57], [-1.66, 3.08, 38.59], [-11.19, 1.9, 36.66], [-1.66, 3.08, 34.76], [-11.19, 1.9, 32.87], [-1.62, 3.17, 31.0], [-11.34, 1.72, 29.08], [-1.23, 3.16, 26.83], [-10.0, 10.18, 40.57], [-0.47, 11.36, 38.59], [-10.0, 10.18, 36.66], [-0.47, 11.36, 34.76], [-10.0, 10.18, 32.87], [-0.54, 11.29, 31.03], [-10.18, 10.1, 29.03], [-0.84, 11.41, 26.86]], "largest_force_eV_per_A": 0.03}, "notes_on_the_results": {"warnings": ["The joined cell has rearranged, moving an atom of Te in ZrTe₃ by 3.2 Å, and another search could end elsewhere.", "The crystals have begun to react or mix, and the values include that. These atoms have lost at least half of their shortest bonds to their own crystal, and are bonded to the other: 4 Te of ZrTe₃ (from Zr to Ho) and 3 Te of ZrTe₃ (from Te to Ho)."]}, "run_times": ["structure search with the learned potential PET-MAD and D3 (176 atoms): 240 s on 16 vCPUs (Intel Xeon).", "r²SCAN+rVV10 relaxation of a slab in our DFT code, 3 runs (80 to 176 atoms): 40 to 808 s each on 16 vCPUs (AMD EPYC, Intel Xeon).", "r²SCAN+rVV10 single point of a slab in our DFT code (176 atoms): 999 s on 60 vCPUs (Intel Xeon).", "r²SCAN+rVV10 single point of a slab in our DFT code, 2 runs (80 to 96 atoms): 66 to 275 s each on 16 vCPUs (AMD EPYC)."]}